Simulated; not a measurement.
{"formula": "MnMo2S4", "space_group": "C2/m", "property": "phonon spectrum", "method": {"name": "harmonic phonons by finite displacements in r²SCAN", "program": "Our DFT code for the forces and phonopy 4.13 for the interpolation, with our own scripts for the force constants and sums", "known_error": "In our tests of r²SCAN, 11 of 136 crystals with a measured structure had an imaginary mode, and in 7 crystals whose lowest mode was at 20i to 73i cm⁻¹, VASP's lay within 9 cm⁻¹ of it."}, "notes": ["The force constants are from frozen waves at 8 distinct wavevectors, on a superlattice that is at least 6 Å across.", "In its magnetic state the force constants repeat in a cell 2 times the primitive one, in which modes are counted.", "The LO–TO splitting is from Born charges and ε∞ found by perturbation theory in our DFT code with PBEsol+U, on the crystal as relaxed in PBEsol+U, with a U of 3.9 eV on Mn and 4.38 eV on Mo, so the longitudinal modes and the highest frequency are less sure than the rest.", "The modes are counted in a larger cell than the crystal's primitive one, and each wave holds several of the crystal's own. So Γ, the zone's boundary and a wave that doubles the cell are here the larger cell's, and no frequency counts as the crystal's value at one of those.", "The dispersion's lines are in the reciprocal axes of the conventional cell, and run from Γ up to the wave that doubles the cell in which modes are counted, so each point also has the modes that are folded onto it. A point with * is interpolated, which is least sure for the lowest branches, and can make a real mode imaginary. At ζ = 0 the longitudinal modes have their shift for that direction. On a superlattice under 10 Å across, a low mode with * can be off by half or more, as one was in our test of HfVGe. The moments make some equivalent directions unlike. Each line is only one of those, and its indices don't say which.", "A negative frequency is an imaginary one.", "Wavevectors q are in the reciprocal axes of the conventional cell.", "The remaining notes are on the crystal's structure and ground state.", "r²SCAN can choose the wrong magnetic order, or give one to a crystal that really has none."], "caution": "Some of these results are doubtful; see the notes after them.", "values": {"has_imaginary_modes": true, "most_imaginary_frequency_cm-1": -144, "most_imaginary_at": "q = (1/2, 1/2, 0), in the larger cell", "highest_frequency_cm-1": 434, "dispersion_in_the_larger_cell_cm-1": {"(ζ, 0, 0)": {"ζ = 0": [0, 0, 0, 74, 78, 112, 114, 131, 135, 135, 140, 144, 175, 177, 184, 189, 194, 244, 263, 263, 265, 270, 272, 279, 281, 285, 309, 315, 316, 329, 330, 334, 334, 338, 339, 346, 362, 363, 390, 398, 427, 433], "ζ = 1/2*": [34, 43, 66, 81, 84, 101, 107, 108, 126, 133, 150, 164, 176, 177, 178, 191, 198, 241, 259, 262, 264, 265, 267, 271, 285, 288, 311, 313, 318, 329, 332, 332, 336, 338, 340, 342, 362, 367, 394, 395, 423, 433], "ζ = 1": [51, 71, 87, 90, 94, 98, 99, 100, 107, 149, 154, 157, 175, 176, 179, 192, 198, 240, 254, 259, 262, 263, 265, 267, 286, 287, 312, 313, 320, 329, 332, 334, 337, 338, 339, 342, 359, 371, 393, 398, 418, 434]}, "(0, ζ, 0)": {"ζ = 0": [0, 0, 0, 74, 78, 114, 117, 131, 135, 135, 140, 144, 173, 175, 177, 184, 194, 238, 244, 263, 263, 270, 279, 281, 281, 285, 309, 315, 316, 329, 330, 334, 334, 338, 343, 362, 363, 364, 390, 398, 424, 427], "ζ = 1/2*": [-144, -131, -67, -40, 118, 122, 129, 132, 145, 152, 163, 163, 170, 171, 190, 195, 198, 210, 236, 241, 251, 256, 284, 291, 292, 294, 306, 318, 319, 324, 330, 332, 333, 340, 351, 354, 356, 359, 387, 393, 398, 404], "ζ = 1": [51, 71, 87, 90, 94, 98, 99, 100, 107, 149, 154, 157, 175, 176, 179, 192, 198, 240, 254, 259, 262, 263, 265, 267, 286, 287, 312, 313, 320, 329, 332, 334, 337, 338, 339, 342, 359, 371, 393, 398, 418, 434]}, "(0, 0, ζ)": {"ζ = 0": [0, 0, 0, 74, 78, 112, 114, 131, 135, 135, 140, 144, 175, 177, 179, 184, 194, 240, 244, 263, 263, 267, 270, 279, 281, 285, 309, 316, 329, 330, 334, 334, 338, 339, 339, 351, 362, 363, 390, 398, 425, 427], "ζ = 1/4*": [48, 55, 66, 77, 86, 104, 106, 110, 122, 124, 164, 166, 166, 169, 175, 176, 225, 225, 252, 259, 263, 266, 267, 269, 282, 286, 310, 314, 321, 330, 333, 334, 337, 338, 341, 342, 361, 366, 390, 398, 422, 430], "ζ = 1/2": [51, 71, 87, 90, 94, 98, 99, 100, 107, 149, 154, 157, 175, 176, 179, 192, 198, 240, 254, 259, 262, 263, 265, 267, 286, 287, 312, 313, 320, 329, 332, 334, 337, 338, 339, 342, 359, 371, 393, 398, 418, 434]}}, "density_of_states": {"bin_width_cm-1": 25, "percent_of_modes": [0, 1, 2, 3, 7, 7, 9, 5, 3, 5, 7, 9, 10, 13, 6, 5, 4, 1], "percent_imaginary": 3.8}, "mean_frequency_cm-1": null, "zero_point_energy_meV_per_atom": null, "vibrational_entropy_J_per_K_mol_atoms": null, "isochoric_heat_capacity_J_per_K_mol_atoms": null}, "structure": {"cell": {"a": 13.276, "b": 3.305, "c": 5.936, "beta": 113.15}, "sites": [["Mn", "2a", 0, 0, 0], ["Mo", "4i", 0.2565, 0, 0.3135], ["S", "4i", 0.1127, 0, 0.4541], ["S", "4i", 0.3574, 0, 0.0163]], "relaxed_in": "r²SCAN", "starting_structure": "a guess, made by putting other elements into another crystal's structure, and relaxing or resizing it with learned potentials"}, "ground_state": {"method": "r²SCAN", "program": "our DFT code", "energy_above_hull_meV_per_atom": 40, "magnetic_order": "antiferromagnetic"}, "notes_on_the_results": {"notes": ["There are imaginary modes at 4 of the 8 wavevectors that were calculated. The lowest calculated mode is 144i cm⁻¹ at q = (1/2, 1/2, 0). It has 85% of its kinetic energy on Mo and 13% on S, and moves the atoms mostly along b. Mo moves furthest. So the crystal would distort at 0 K, unless zero-point motion prevents it. Heat can make such a structure stable, which harmonic phonons can't show.", "At Γ the optical modes are at 74, 78, 112, 114, 131, 135, 135, 140, 144, 173, 175, 177, 184, 194, 237, 244, 263, 263, 267, 270, 279, 281, 285, 309, 315, 316, 329, 330, 334 (×2), 338, 339, 344, 362, 363, 390, 398, 424 and 427 cm⁻¹. That is without the field of a longitudinal wave, with which the highest is 433 cm⁻¹.", "On the zone's boundary, where a wave doubles the cell, the lowest mode at each point is 144i cm⁻¹ at q = (1/2, 1/2, 0), 139i cm⁻¹ at q = (0, 1/2, 1/4), 50 cm⁻¹ at q = (1/2, 0, −1/4), 51 cm⁻¹ at q = (1, 0, 0) and 70 cm⁻¹ at q = (1/2, 0, 1/4).", "The sums over the modes don't count as values, since they need every mode to be real. With every imaginary mode, which is 3.8% of all, taken as a real one of the same size, the sums over the zone give a mean frequency of 244 cm⁻¹, a zero-point energy of 45.3 meV per atom, and at 298 K an entropy of 25.8 and a heat capacity of 21.9 J/(K·mol of atoms). The lowest gap in the spectrum runs from 371 to 380 cm⁻¹.", "The forces are those of its calculated antiferromagnetic order at 0 K.", "The remaining notes are on the crystal's structure and ground state.", "In its magnetic order, a distortion strains the crystal by up to 0.3% and shifts atoms by up to 0.01 Å, which is averaged out in the structure that is given.", "Without a U, the gap in r²SCAN of a compound with moments on an open d shell can be several times too narrow."]}, "run_times": {"this_property": ["Our DFT code, r²SCAN single point, 192 runs (spin-polarised): from 38 s (28 atoms, 120 k-points) to 4.0 min (56 atoms, 60 k-points) on 16 vCPUs, summing to 5.4 h.", "Our DFT code, PBEsol+U single point, 3 runs (28 atoms, spin-polarised): from 12 s (24 k-points) to 35 s (90 k-points) on 16 vCPUs (AMD EPYC), summing to 76 s.", "Our DFT code, PBEsol+U search for the lowest filling of the orbitals (28 atoms, 6 k-points, spin-polarised, light settings): 5.9 min on 4 vCPUs (AMD EPYC).", "Our DFT code, PBEsol+U relaxation (28 atoms, 24 k-points, spin-polarised, 10 steps): 31 s on 16 vCPUs (AMD EPYC).", "Our DFT code, PBEsol+U single point with band energies, 2 runs (28 atoms, 90 k-points, spin-polarised): 64 s (bands at 30 k-points) and 1.9 min (bands at 110 k-points) on 16 vCPUs (AMD EPYC).", "Our DFT code, PBEsol+U DFPT permittivity and Born charges with their ground state (28 atoms, 36 k-points, further k-points of its own for the field's response, spin-polarised): 17 min on 16 vCPUs (AMD EPYC).", "phonopy, phonon spectrum and thermal properties from given force constants (14 atoms): 6 s on 4 vCPUs (AMD EPYC).", "phonopy, phonon density of states from given force constants (14 atoms): 3 s on 4 vCPUs (AMD EPYC).", "phonopy, phonon dispersion from given force constants (14 atoms): 2 s on 4 vCPUs (AMD EPYC).", "Together these used 93 vCPU-hours."]}}